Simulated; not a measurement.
{"formula": "ZnSO4", "space_group": "I-4", "property": "orbital make-up of the electronic states", "method": {"name": "r²SCAN, with Löwdin's projections of the states", "program": "our DFT code", "known_error": "In our tests on 61 crystals, our DFT code and VASP agreed within 0.05 eV on a centre and 1 point on a share nine times in ten, but another choice of orbitals often changes a share by 10 to 60% of itself, and typically moves a centre by 0.1 eV, or by 0.3 for an early metal's d and 0.7 for a metal's p."}, "notes": ["Our DFT code projects the states on free atoms' orbitals, made orthogonal by Löwdin's method, and our own script averages over energy, so counts and shares are approximate.", "A shell's centre is the mean energy of the middle 80% of its filled states, over all its element's atoms, and its marks are the means around their 10% and 90% points. Its count includes its share of the bonds, so a formally empty shell has one too.", "What a shell has below the lowest energy that is counted, as in the 2s bands of N, O and F, is left out, so its count can be short.", "In our tests against measurement (in arXiv:1505.05245 and arXiv:2007.11150), r²SCAN put the d states of Zn and Cd 1.6 to 3.2 eV too high.", "Energies are from the valence-band top, and states are counted down to −12 eV, or −17 for Zn 3d. A shell may have gaps between its marks, so its centre is a mean and needn't be a level. Weight in a distant band can pull a mark far out, and the centre too.", "The shares of the highest filled and the lowest empty state are means over any states that are degenerate with them. Those within 0.3 eV can differ, since a flatter band nearby can outweigh that state.", "The remaining notes are on the crystal's structure and ground state.", "The gap in r²SCAN is typically 20 to 30% too narrow, by our tests."], "caution": "Some of these results are doubtful; see the notes after them.", "structure": {"cell": {"a": 4.9, "c": 7.466}, "sites": [["Zn", "2a", 0, 0, 0], ["S", "2c", 0, 0.5, 0.25], ["O", "8g", 0.149, 0.2999, 0.1385]], "relaxed_in": "r²SCAN", "starting_structure": "a calculated one from the Alexandria database"}, "values": {"filled_shells": {"Zn 3d": {"electrons_per_atom": 9.9, "centre_eV": -3.8, "lower_mark_eV": -5.4, "upper_mark_eV": -1.9}, "S 3p": {"electrons_per_atom": 1.2, "centre_eV": -6.18, "lower_mark_eV": -7.1, "upper_mark_eV": -3.0}, "O 2p": {"electrons_per_atom": 5.0, "centre_eV": -2.93, "lower_mark_eV": -7.2, "upper_mark_eV": -0.3}}, "shares_within_0.3_eV_of_the_valence_band_top_percent": {"O 2p": 90, "Zn 3d": 9, "the rest": 1}, "shares_within_0.3_eV_of_the_conduction_band_bottom_percent": {"O 2p": 9, "the rest": 91}, "shares_of_the_highest_filled_state_percent": {"O 2p": 90, "Zn 3d": 9, "the rest": 1}, "shares_of_the_lowest_empty_state_percent": {"O 2p": 8, "the rest": 92}}, "ground_state": {"method": "r²SCAN", "program": "our DFT code", "energy_above_hull_meV_per_atom": 15, "magnetic_order": "none"}, "notes_on_the_results": {"notes": ["The rest of the states lies in shells that aren't named, such as most elements' outer s, or in no orbital, as between the atoms. At the conduction-band bottom it is so large that the named shells are a poor description. Most metals' empty p shells aren't projected on, so their neighbours' counts and shares take in part of that weight.", "The remaining notes are on the crystal's structure and ground state.", "The crystal lies 15 meV per atom above another structure of this formula, one built by analogy with a form of MgSO₄, in space group Cmcm.", "Another structure of this formula, a measured one (COD 9009831) in space group Pnma, lies 12 meV per atom below the crystal."]}, "run_times": {"this_property": ["Our DFT code, r²SCAN single point with density of states (6 atoms, 7×7×7 k-mesh, 15×15×15 k-mesh for the density of states): 12 s on 16 vCPUs (AMD EPYC)."]}}